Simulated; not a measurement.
{"formula": "Cu2AuGa2", "space_group": "C2/m", "property": "plasma frequency and Fermi velocity", "method": {"name": "r²SCAN", "program": "The DFT code and BoltzTraP2 26.3.1", "known_error": "In our tests on 28 metals, its plasma frequencies missed the measured ones by 13% in the median and were mostly too high, most of all in the magnets Fe and FeSn, at 1.7 and 2.6 times the measured."}, "notes": ["BoltzTraP2 interpolated the bands from 1009 irreducible k-points. The sums over the Fermi surface are at 300 K, without spin–orbit coupling. The plasma frequency is Drude's, unscreened. All electrons are taken to have one mean free path λ, which isn't calculated. Correlations that make electrons heavier are left out."], "structure": {"cell": {"a": 11.87, "b": 4.062, "c": 7.362, "beta": 121.84}, "sites": [["Cu", "4i", 0.065, 0, 0.3726], ["Cu", "4i", 0.1176, 0, 0.0788], ["Au", "4i", 0.1973, 0, 0.8059], ["Ga", "4i", 0.3093, 0, 0.4422], ["Ga", "4i", 0.4625, 0, 0.1544]], "relaxed_in": "r²SCAN", "starting_structure": "a calculated one from the Alexandria database"}, "values": {"plasma_frequency_eV": 6.71, "rms_fermi_velocity_1e5_m_per_s": 9.48, "resistivity_times_mean_free_path_1e-16_ohm_m2": 10.8, "lowest_plasma_frequency_eV": 5.9, "highest_plasma_frequency_eV": 7.35, "resistivity_times_mean_free_path_along_best_axis_1e-16_ohm_m2": 9.54, "resistivity_times_mean_free_path_along_worst_axis_1e-16_ohm_m2": 13.4}, "ground_state": {"method": "r²SCAN", "program": "dft", "energy_above_hull_meV_per_atom": 98, "magnetic_order": "none"}, "notes_on_the_results": {"notes": ["The plasma frequency is 7.35 eV along b, 6.79 at 9° from a and 5.90 at 9° from the normal to the ab plane, with a root mean square of 6.71. On their own k-mesh, these sums have 0.29 states per eV and atom at the Fermi level.", "The resistivity times λ is 9.54 × 10⁻¹⁶ Ω m² along b, 10.2 at 12° from a and 13.4 at 12° from the normal to the ab plane, with a harmonic mean of 10.8."]}, "run_times": {"this_property": ["r²SCAN single point with band energies, 5 runs (10 atoms, 288 k-points): from 11 s to 21 s (both of those: bands at 320 k-points) on 16 vCPUs, summing to 87 s.", "BoltzTraP2, band interpolation and Boltzmann transport, 3 runs (10 atoms): from 11 s (5 bands, 148 irreducible k-points) to 11 s (6 bands, 1,009 irreducible k-points) on 4 vCPUs (AMD EPYC), summing to 33 s.", "Together these used 25 vCPU-minutes."]}}